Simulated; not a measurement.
{"formula": "Ni(VO)2(PO4)2·4H2O", "space_group": "I4/m", "property": "vacancy", "of": {"defect": "O vacancy", "site": ["O", "8h", 0.2005, 0.7407, 0], "charge": 0}, "method": {"name": "r²SCAN+U (U = 2.4 eV on Ni and 1 eV on V) supercell, relaxed in a fixed cell", "program": "dft", "known_error": ""}, "notes": ["It is in a ferromagnetic supercell of 135 atoms that repeats every 11.9 Å.", "With a U, the energy of elemental O has a shift that is fitted to measured formation enthalpies.", "In the compound the chemical potential of O is at most its element's, and wherever it is lower, the vacancy costs less by as much.", "Only the neutral defect was calculated, though in a crystal with a gap a charged one may cost less.", "An element's sites are numbered in the order in which the structure lists them.", "The remaining notes are on the crystal's structure and ground state.", "In our tests on oxides, the gap in r²SCAN with a U missed measured ones by 0.5 eV on average, and was about as often too wide as too narrow.", "r²SCAN+U can choose the wrong magnetic order, or give one to a crystal that really has none."], "caution": "Some of these results are doubtful; see the notes after them.", "structure": {"cell": {"a": 6.242, "c": 13.286}, "sites": [["Ni", "2a", 0, 0, 0], ["V", "4e", 0, 0, 0.2758], ["H", "16i", 0.1505, 0.3177, 0.4405], ["P", "4d", 0, 0.5, 0.25], ["O", "4e", 0, 0, 0.1551], ["O", "8h", 0.2005, 0.7407, 0], ["O", "16i", 0.0257, 0.3026, 0.3184]], "relaxed_in": "r²SCAN+U (U = 2.4 eV on Ni and 1 eV on V)", "starting_structure": "a calculated one from the Materials Project"}, "values": {"formation_energy_with_its_atom_put_in_its_element_eV": 3.79, "element_as": "O₂'s fitted energy", "change_of_net_moment_muB": 0.0}, "ground_state": {"method": "r²SCAN+U", "program": "dft", "energy_above_hull_meV_per_atom": 0, "magnetic_order": "ferromagnetic", "kind_of_order_is_decided_in_this_method": false}, "notes_on_the_results": {"notes": ["Those differ slightly, which adds to the error of any difference between the runs, and can by itself fail a check.", "Of the sites that DFT relaxed, the cheapest is O2.", "Relaxing moves the nearest atoms: 2 H by 0.55 Å inwards. The distances that shorten by 0.4 Å or more, to under 3.6 Å, are 1 H–H from 1.58 to 0.76 Å, 2 H–Ni from 2.58 to 2.07 Å, 2 H–O from 3.56 to 2.85 Å, 2 H–O from 3.77 to 3.12 Å, 2 H–O from 3.97 to 3.56 Å, 2 H–H from 3.48 to 3.01 Å and 2 more, which may include new bonds.", "The crystal's gap in r²SCAN+U is 2.19 eV, and the vacancy leaves no level deep in it, and no free electrons or holes. Its filled levels lie in the valence band or near it, so any electrons that it frees lie that low, which doesn't rule out a deep donor.", "Taken as a simple anion's, the vacancy frees two electrons. A U can hold them on single atoms, so relaxations were started with them on chosen atoms, and with none chosen. In the lowest, no single atom with a U takes up much of them. Every start ended in that state. Other placements may be lower.", "A learned potential (PET-OMat) gave DFT its first guesses, and found no other low minimum by pushing the atoms around this vacancy. Also relaxed: O1, 0.69 eV higher (its largest move is V's 0.62 Å and its highest filled level lies about 1.3 eV above the valence band). A further site was relaxed only with that potential, which puts O3 higher, though it can misrank them.", "The remaining notes are on the crystal's structure and ground state.", "The magnetic order is undecided, since the lowest states are too close to rank with confidence.", "The gap depends on the order: in r²SCAN+U and on the same k-points, another state, with opposed spins and no net moment, has a gap that is 0.20 eV wider."]}, "run_times": {"this_property": ["The learned potential PET-OMat, relaxations of a supercell with a vacancy (134 atoms, 3 defect positions): 6.0 min on 16 vCPUs (AMD EPYC).", "r²SCAN+U single point, 3 runs (spin-polarised): from 11 s (27 atoms, 80 k-points) to 98 s (134 atoms, 16 k-points) on 16 vCPUs (Intel Xeon), summing to 2.5 min.", "r²SCAN+U single point (27 atoms, 20 k-points, spin-polarised): 6 s on 4 vCPUs (AMD EPYC).", "r²SCAN+U relaxation in a fixed cell, 5 runs (4 k-points, spin-polarised): from 68 s (135 atoms, 6 steps) to 3.4 min (134 atoms, 8 steps) on 16 vCPUs (Intel Xeon), summing to 10 min.", "r²SCAN+U single point (134 atoms, 4 k-points, spin-polarised): 3.8 min on 16 vCPUs (Intel Xeon).", "r²SCAN+U relaxation in a fixed cell (134 atoms, 4 k-points, spin-polarised, 7 steps): 15 min on 16 vCPUs (Intel Xeon).", "Together these used 10 vCPU-hours.", "Its runs, timed or not, include those on the perfect crystal, but not any shared ones behind its element's energy."]}}